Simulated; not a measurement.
{"pair": "As–In", "atomic_numbers": [33, 49], "series": ["Short-range repulsion between As and another atom", "Short-range repulsion between In and another atom"], "about": "The energy of two neutral atoms as they're pushed together, over that of the separate atoms in the same method. It sets how an ion scatters and slows in plasma etching, sputtering and implantation. Each value is that of the lowest electronic state found with the nuclei at rest. A real collision can be too fast to stay in that state, and can eject electrons, and in a solid the neighbours change the last few eV.", "method": "All-electron calculations in PySCF, spin-unrestricted, with scalar relativity (spin-free X2C), Gaussian nuclei, density fitting and no spin–orbit coupling. The basis is Dyall's uncontracted all-electron triple-zeta one, to which we added even-tempered diffuse functions, and d and f functions in its gaps. It has no counterpoise correction. Of the functionals, r²SCAN is the main one, and only ωB97M-V has a term for dispersion.", "search": "At each distance r²SCAN searched the spins and the numbers of filled σ, π, δ and φ orbitals, in the like double-zeta basis, with real orbitals and the symmetry C2v. It moved one electron at a time, tried the neighbouring distances' configurations and orbitals, and tried opposite spins on the two atoms. The other methods ranked up to twelve of its configurations within 2 eV of its lowest, in that basis. Its own lowest few and each of theirs were then run in the triple-zeta basis, where each method gives its lowest. They all start from r²SCAN's orbitals, so they can miss a state that it puts higher or lacks, as where Hartree–Fock would part the two spins further, or slide into another of the same symmetry. No solution's stability was tested, so one may be a saddle point, and too high. For each free atom, up to eight within 2 eV were run in every method. A d-block atom was also run from every high-spin filling of its s and d orbitals, and of their hybrids. Under about 100 eV, Hartree–Fock then made a like search of its own for the pair, and gives the lower of its two results. MP2 and CCSD(T) weren't run on that search's states.", "correlated_methods": "CCSD(T) is unrestricted MP2 in the triple-zeta basis, plus the difference between CCSD(T) and MP2 in the double-zeta one, without its highest empty orbitals. For the pair it's the lowest over the configurations that are lowest in r²SCAN, ωB97M-V or MP2. A run with an amplitude over 0.6 has broken down, and isn't counted, for the pair or for an atom. CCSD(T) also needs the same Hartree–Fock determinant in both bases. So under 100 eV it isn't given where a jump in the difference between their MP2 correlation energies suggests otherwise, as at about 0.2% of points. MP2 and CCSD(T) correlate the outer 28 of the 82 electrons, and are given only at distances where a gap still lies between those and the rest. In MP2 tests of four heavy pairs that freeze shallow shells, that raised the repulsion by up to 4% at 20 to 110 eV, and by up to 16% at a few eV.", "formulas": "ZBL, Kr–C and Molière aren't calculations of this pair. They're the general screened Coulomb formulas that simulators of sputtering and implantation use, with the last two on Firsov's screening length, as in SDTrimSP's manual (Mutzke et al., report IPP 2019-02).", "numerical_checks": "A sample of 89 pairs was searched again, about twice as widely. Atoms with open d shells are the hardest to search, and there is one such atom in 39 of those pairs, and two in 14. Of the sample's 1845 distances, the second search was over 0.05 eV lower at 5 (at worst by 0.08 eV, for Mg–La at 2.2 Å, or 4% of its energy of 2.11 eV), and the first at 4 (at worst by 0.12 eV, for Br–Zr at 2 Å, or 7.1% of its energy of -1.67 eV). At 24 test geometries of 12 pairs, a much finer grid, exact integrals on the same density, and dropping fewer nearly dependent functions each moved r²SCAN's repulsion by at most 0.004 eV, and at most 0.7%.", "lab_check": "This sort of pair hasn't been checked against measurements, which we have only for pairs of noble gases. Pairs of noble gases missed our check against 26 curves of 14 pairs, which were fitted to the scattering of fast beams between 1954 and 1974, and mostly come from one review (Leonas, Sov. Phys. Usp. 15, 266 (1973)). At the middles of those curves, from 0.4 to 78 eV, r²SCAN's closest approach is off by a mean 5.4% (the mark was 5%, the signed mean is +3.7% and the worst 13%), CCSD(T)'s by 5.4% and the ZBL formula's by 9.7%. In its changes between pairs, of a mean 0.61 Å, r²SCAN is off by 21% (the mark was a third), with the right sign in 219 of the 222 over 0.1 Å.", "free_atoms_in_r²SCAN": {"As": {"spin": 3, "highest_filled_level_eV": -6.31}, "In": {"spin": 1, "highest_filled_level_eV": -3.06}}, "energies_eV": [{"distance_Å": 0.3, "r²SCAN": 9807.8, "LDA": 9782.2, "PBE0": 9802.0, "ωB97M-V": 9807.4, "Hartree–Fock": 9821.5, "ZBL": 10039.7, "Kr–C": 9618.0, "Molière": 10168.8}, {"distance_Å": 0.35, "r²SCAN": 6604.2, "LDA": 6583.6, "PBE0": 6599.9, "ωB97M-V": 6604.6, "Hartree–Fock": 6615.4, "ZBL": 6735.7, "Kr–C": 6451.1, "Molière": 7129.7}, {"distance_Å": 0.4, "r²SCAN": 4667.5, "LDA": 4650.5, "PBE0": 4664.9, "ωB97M-V": 4668.7, "Hartree–Fock": 4680.4, "MP2": 4678.3, "CCSD(T)": 4678.4, "ZBL": 4676.6, "Kr–C": 4467.0, "Molière": 5156.2}, {"distance_Å": 0.45, "r²SCAN": 3307.4, "LDA": 3294.6, "PBE0": 3305.0, "ωB97M-V": 3308.2, "Hartree–Fock": 3314.3, "ZBL": 3337.4, "Kr–C": 3173.7, "Molière": 3812.3}, {"distance_Å": 0.5, "r²SCAN": 2359.8, "LDA": 2349.3, "PBE0": 2358.1, "ωB97M-V": 2360.5, "Hartree–Fock": 2365.3, "ZBL": 2435.5, "Kr–C": 2303.3, "Molière": 2864.8}, {"distance_Å": 0.6, "r²SCAN": 1302.4, "LDA": 1294.8, "PBE0": 1301.7, "ωB97M-V": 1303.4, "Hartree–Fock": 1307.5, "ZBL": 1366.6, "Kr–C": 1277.1, "Molière": 1674.4}, {"distance_Å": 0.7, "r²SCAN": 778.3, "LDA": 771.8, "PBE0": 778.1, "ωB97M-V": 779.5, "Hartree–Fock": 784.3, "ZBL": 808.1, "Kr–C": 746.4, "Molière": 1010.1}, {"distance_Å": 0.8, "r²SCAN": 478.7, "LDA": 473.2, "PBE0": 478.7, "ωB97M-V": 479.8, "Hartree–Fock": 485.7, "MP2": 481.4, "CCSD(T)": 482.4, "ZBL": 496.9, "Kr–C": 453.5, "Molière": 622.8}, {"distance_Å": 0.9, "r²SCAN": 292.4, "LDA": 288.1, "PBE0": 292.5, "ωB97M-V": 293.3, "Hartree–Fock": 297.9, "MP2": 293.2, "CCSD(T)": 294.3, "ZBL": 314.9, "Kr–C": 283.6, "Molière": 390.3}, {"distance_Å": 1.0, "r²SCAN": 178.7, "LDA": 175.4, "PBE0": 179.0, "ωB97M-V": 179.5, "Hartree–Fock": 183.0, "MP2": 178.6, "CCSD(T)": 179.6, "ZBL": 204.7, "Kr–C": 181.2, "Molière": 247.6}, {"distance_Å": 1.1, "r²SCAN": 110.9, "LDA": 108.2, "PBE0": 111.2, "ωB97M-V": 111.5, "Hartree–Fock": 114.6, "MP2": 110.4, "CCSD(T)": 111.3, "ZBL": 136.0, "Kr–C": 117.7, "Molière": 158.7}, {"distance_Å": 1.2, "r²SCAN": 69.98, "LDA": 67.65, "PBE0": 70.3, "ωB97M-V": 70.56, "Hartree–Fock": 73.44, "MP2": 69.39, "CCSD(T)": 70.2, "ZBL": 92.14, "Kr–C": 77.4, "Molière": 102.6}, {"distance_Å": 1.3, "r²SCAN": 44.68, "LDA": 42.6, "PBE0": 45.01, "ωB97M-V": 45.21, "Hartree–Fock": 48.06, "MP2": 44.1, "CCSD(T)": 44.87, "ZBL": 63.53, "Kr–C": 51.4, "Molière": 66.78}, {"distance_Å": 1.4, "r²SCAN": 28.62, "LDA": 26.72, "PBE0": 28.93, "ωB97M-V": 29.1, "Hartree–Fock": 31.96, "MP2": 28.09, "CCSD(T)": 28.82, "ZBL": 44.51, "Kr–C": 34.4, "Molière": 43.73}, {"distance_Å": 1.5, "r²SCAN": 18.17, "LDA": 16.42, "PBE0": 18.47, "ωB97M-V": 18.62, "Hartree–Fock": 21.47, "MP2": 17.72, "CCSD(T)": 18.39, "ZBL": 31.64, "Kr–C": 23.17, "Molière": 28.78}, {"distance_Å": 1.6, "r²SCAN": 11.28, "LDA": 9.647, "PBE0": 11.55, "ωB97M-V": 11.69, "Hartree–Fock": 14.49, "MP2": 10.89, "CCSD(T)": 11.51, "ZBL": 22.8, "Kr–C": 15.69, "Molière": 19.02}, {"distance_Å": 1.8, "r²SCAN": 3.683, "LDA": 2.266, "PBE0": 3.9, "ωB97M-V": 4.051, "Hartree–Fock": 6.63, "MP2": 3.405, "CCSD(T)": 3.884, "ZBL": 12.27, "Kr–C": 7.286, "Molière": 8.408}, {"distance_Å": 2.0, "r²SCAN": 0.496, "LDA": -0.747, "PBE0": 0.679, "ωB97M-V": 0.788, "Hartree–Fock": 2.492, "MP2": 0.314, "CCSD(T)": 0.651, "ZBL": 6.865, "Kr–C": 3.429, "Molière": 3.762}, {"distance_Å": 2.2, "r²SCAN": -1.157, "LDA": -1.937, "PBE0": -0.996, "ωB97M-V": -0.878, "Hartree–Fock": 0.66, "MP2": -0.809, "CCSD(T)": -0.772, "ZBL": 3.962, "Kr–C": 1.631, "Molière": 1.701}, {"distance_Å": 2.4, "r²SCAN": -1.699, "LDA": -2.397, "PBE0": -1.561, "ωB97M-V": -1.439, "Hartree–Fock": -0.193, "MP2": -1.308, "CCSD(T)": -1.344, "ZBL": 2.342, "Kr–C": 0.782, "Molière": 0.775}], "closest_approach": {"about": "The turning point of a head-on collision with that energy in the centre-of-mass frame, by interpolating each method's energies.", "values": [{"energy_eV": 1, "distance_Å": {"r²SCAN": 1.958, "LDA": 1.864, "PBE0": 1.973, "ωB97M-V": 1.982, "Hartree–Fock": 2.151, "MP2": 1.935, "CCSD(T)": 1.968, "ZBL": 2.738, "Kr–C": 2.333, "Molière": 2.335}, "formulas'_errors_in_%_of_r²SCAN's_distance": {"ZBL": 39.9, "Kr–C": 19.2, "Molière": 19.3}, "of_the_methods_but_Hartree–Fock": {"spread_in_%_of_r²SCAN's_distance": 6.0, "against_ZBL": "all stop the atoms closer together"}}, {"energy_eV": 3, "distance_Å": {"r²SCAN": 1.832, "LDA": 1.769, "PBE0": 1.842, "ωB97M-V": 1.849, "Hartree–Fock": 1.965, "MP2": 1.818, "CCSD(T)": 1.84, "ZBL": 2.305, "Kr–C": 2.036, "Molière": 2.057}, "formulas'_errors_in_%_of_r²SCAN's_distance": {"ZBL": 25.8, "Kr–C": 11.1, "Molière": 12.3}, "of_the_methods_but_Hartree–Fock": {"spread_in_%_of_r²SCAN's_distance": 4.4, "against_ZBL": "all stop the atoms closer together"}}, {"energy_eV": 10, "distance_Å": {"r²SCAN": 1.624, "LDA": 1.594, "PBE0": 1.629, "ωB97M-V": 1.632, "Hartree–Fock": 1.697, "MP2": 1.617, "CCSD(T)": 1.628, "ZBL": 1.869, "Kr–C": 1.717, "Molière": 1.757}, "formulas'_errors_in_%_of_r²SCAN's_distance": {"ZBL": 15.1, "Kr–C": 5.7, "Molière": 8.2}, "of_the_methods_but_Hartree–Fock": {"spread_in_%_of_r²SCAN's_distance": 2.4, "against_ZBL": "all stop the atoms closer together"}}, {"energy_eV": 30, "distance_Å": {"r²SCAN": 1.389, "LDA": 1.375, "PBE0": 1.392, "ωB97M-V": 1.393, "Hartree–Fock": 1.416, "MP2": 1.385, "CCSD(T)": 1.391, "ZBL": 1.516, "Kr–C": 1.434, "Molière": 1.49}, "formulas'_errors_in_%_of_r²SCAN's_distance": {"ZBL": 9.1, "Kr–C": 3.2, "Molière": 7.2}, "of_the_methods_but_Hartree–Fock": {"spread_in_%_of_r²SCAN's_distance": 1.3, "against_ZBL": "all stop the atoms closer together"}}, {"energy_eV": 100, "distance_Å": {"r²SCAN": 1.122, "LDA": 1.117, "PBE0": 1.123, "ωB97M-V": 1.124, "Hartree–Fock": 1.13, "MP2": 1.121, "CCSD(T)": 1.123, "ZBL": 1.179, "Kr–C": 1.139, "Molière": 1.206}, "formulas'_errors_in_%_of_r²SCAN's_distance": {"ZBL": 5.0, "Kr–C": 1.5, "Molière": 7.5}, "of_the_methods_but_Hartree–Fock": {"spread_in_%_of_r²SCAN's_distance": 0.6, "against_ZBL": "all stop the atoms closer together"}}, {"energy_eV": 300, "distance_Å": {"r²SCAN": 0.895, "LDA": 0.892, "PBE0": 0.895, "ωB97M-V": 0.895, "Hartree–Fock": 0.899, "MP2": 0.895, "CCSD(T)": 0.896, "ZBL": 0.911, "Kr–C": 0.888, "Molière": 0.958}, "formulas'_errors_in_%_of_r²SCAN's_distance": {"ZBL": 1.8, "Kr–C": -0.8, "Molière": 7.0}, "of_the_methods_but_Hartree–Fock": {"spread_in_%_of_r²SCAN's_distance": 0.5, "against_ZBL": "all stop the atoms closer together"}}, {"energy_eV": 1000, "distance_Å": {"r²SCAN": 0.65, "LDA": 0.649, "PBE0": 0.65, "ωB97M-V": 0.65, "Hartree–Fock": 0.651, "ZBL": 0.658, "Kr–C": 0.645, "Molière": 0.702}, "formulas'_errors_in_%_of_r²SCAN's_distance": {"ZBL": 1.3, "Kr–C": -0.9, "Molière": 8.0}, "of_the_methods_but_Hartree–Fock": {"spread_in_%_of_r²SCAN's_distance": 0.2, "against_ZBL": "all stop the atoms closer together"}}, {"energy_eV": 3000, "distance_Å": {"r²SCAN": 0.4643, "LDA": 0.4637, "PBE0": 0.4641, "ωB97M-V": 0.4643, "Hartree–Fock": 0.4646, "ZBL": 0.4666, "Kr–C": 0.4586, "Molière": 0.4918}, "formulas'_errors_in_%_of_r²SCAN's_distance": {"ZBL": 0.5, "Kr–C": -1.2, "Molière": 5.9}, "of_the_methods_but_Hartree–Fock": {"spread_in_%_of_r²SCAN's_distance": 0.1, "against_ZBL": "all stop the atoms closer together"}}]}, "momentum_transfer_cross_section": {"about": "The classical scattering integral of 1 − cos θ over the impact area, at that energy in the centre-of-mass frame, by our own quadrature. A calculated curve counts only where it's positive, so the pair's attraction is left out. The nuclear stopping is the energy that the moving atom loses to one at rest, integrated over the impact area, and so is that area times half its loss in a head-on collision. It's for the elements' mean masses, and leaves out electronic stopping.", "values": [{"energy_eV": 100, "area_Å²": {"r²SCAN": 4.53, "LDA": 4.49, "PBE0": 4.54, "ωB97M-V": 4.55, "Hartree–Fock": 4.61, "MP2": 4.52, "CCSD(T)": 4.54, "ZBL": 5.07, "Kr–C": 4.69, "Molière": 5.19}, "formulas'_errors_in_%_of_r²SCAN's_area": {"ZBL": 11.9, "Kr–C": 3.5, "Molière": 14.5}, "nuclear_stopping": {"As on In": {"energy_in_the_laboratory_eV": 165, "eV_Å²": {"r²SCAN": 358.0, "ZBL": 401.0}}, "In on As": {"energy_in_the_laboratory_eV": 253, "eV_Å²": {"r²SCAN": 549.0, "ZBL": 614.0}}}}, {"energy_eV": 300, "area_Å²": {"r²SCAN": 2.94, "LDA": 2.92, "PBE0": 2.94, "ωB97M-V": 2.94, "Hartree–Fock": 2.96, "MP2": 2.94, "CCSD(T)": 2.94, "ZBL": 3.1, "Kr–C": 2.94, "Molière": 3.37}, "formulas'_errors_in_%_of_r²SCAN's_area": {"ZBL": 5.6, "Kr–C": 0.0, "Molière": 14.8}, "nuclear_stopping": {"As on In": {"energy_in_the_laboratory_eV": 496, "eV_Å²": {"r²SCAN": 696.0, "ZBL": 735.0}}, "In on As": {"energy_in_the_laboratory_eV": 760, "eV_Å²": {"r²SCAN": 1070.0, "ZBL": 1130.0}}}}, {"energy_eV": 1000, "area_Å²": {"r²SCAN": 1.65, "LDA": 1.65, "PBE0": 1.65, "ωB97M-V": 1.65, "Hartree–Fock": 1.66, "ZBL": 1.68, "Kr–C": 1.61, "Molière": 1.9}, "formulas'_errors_in_%_of_r²SCAN's_area": {"ZBL": 1.7, "Kr–C": -2.7, "Molière": 15.2}, "nuclear_stopping": {"As on In": {"energy_in_the_laboratory_eV": 1653, "eV_Å²": {"r²SCAN": 1310.0, "ZBL": 1330.0}}, "In on As": {"energy_in_the_laboratory_eV": 2533, "eV_Å²": {"r²SCAN": 2000.0, "ZBL": 2030.0}}}}, {"energy_eV": 3000, "area_Å²": {"r²SCAN": 0.863, "LDA": 0.861, "PBE0": 0.863, "ωB97M-V": 0.863, "Hartree–Fock": 0.864, "ZBL": 0.88, "Kr–C": 0.848, "Molière": 0.997}, "formulas'_errors_in_%_of_r²SCAN's_area": {"ZBL": 2.0, "Kr–C": -1.7, "Molière": 15.5}, "nuclear_stopping": {"As on In": {"energy_in_the_laboratory_eV": 4958, "eV_Å²": {"r²SCAN": 2050.0, "ZBL": 2090.0}}, "In on As": {"energy_in_the_laboratory_eV": 7598, "eV_Å²": {"r²SCAN": 3130.0, "ZBL": 3200.0}}}}]}, "electronic_states": {"about": "In r²SCAN. The screening is the energy as a share of the bare nuclei's repulsion. The spin is the excess of electrons with one spin over those with the other, or 2S. Where S² is well over S(S + 1), the determinant mixes several spin states, and its spin needn't be the true ground state's. Other methods' spins are given where their lowest configuration's differs. A dipole is positive if the second atom's end is. The next configuration's energy is over the lowest's, and is given only where one that was run lies within 1 eV. It has to differ in its numbers of σ, π, δ or φ electrons, or of doubly filled orbitals.", "values": [{"distance_Å": 0.3, "screening": 0.126, "electrons": "30 σ, 36 π, 12 δ, 4 φ", "spin": 0, "S²": 0.0, "highest_filled_level_eV": -2.73, "dipole_D": -1.16, "starts_tried": 12}, {"distance_Å": 0.35, "screening": 0.0993, "electrons": "31 σ, 36 π, 12 δ, 3 φ", "spin": 2, "S²": 2.0, "highest_filled_level_eV": -2.57, "dipole_D": -1.35, "starts_tried": 19}, {"distance_Å": 0.4, "screening": 0.0802, "electrons": "32 σ, 36 π, 12 δ, 2 φ", "spin": 0, "S²": 1.0, "highest_filled_level_eV": -2.78, "dipole_D": -2.2, "spin_in_other_methods": {"LDA": 2, "PBE0": 2, "ωB97M-V": 2, "Hartree–Fock": 2, "MP2": 2, "CCSD(T)": 2}, "next_configuration_eV": 0.82, "starts_tried": 21}, {"distance_Å": 0.45, "screening": 0.0639, "electrons": "33 σ, 36 π, 13 δ", "spin": 2, "S²": 2.01, "highest_filled_level_eV": -2.29, "dipole_D": -2.16, "next_configuration_eV": 0.38, "starts_tried": 20}, {"distance_Å": 0.5, "screening": 0.0507, "electrons": "33 σ, 36 π, 13 δ", "spin": 2, "S²": 2.01, "highest_filled_level_eV": -2.06, "dipole_D": -2.17, "spin_in_other_methods": {"LDA": 0, "ωB97M-V": 0}, "next_configuration_eV": 0.28, "starts_tried": 17}, {"distance_Å": 0.6, "screening": 0.0336, "electrons": "34 σ, 36 π, 12 δ", "spin": 2, "S²": 2.0, "highest_filled_level_eV": -2.67, "dipole_D": 1.23, "next_configuration_eV": 0.56, "starts_tried": 14}, {"distance_Å": 0.7, "screening": 0.0234, "electrons": "34 σ, 36 π, 12 δ", "spin": 0, "S²": 0.73, "highest_filled_level_eV": -2.58, "dipole_D": 1.21, "spin_in_other_methods": {"Hartree–Fock": 2}, "next_configuration_eV": 0.11, "starts_tried": 13}, {"distance_Å": 0.8, "screening": 0.0164, "electrons": "34 σ, 36 π, 12 δ", "spin": 0, "S²": 0.0, "highest_filled_level_eV": -3.78, "dipole_D": -1.08, "starts_tried": 7}, {"distance_Å": 0.9, "screening": 0.0113, "electrons": "34 σ, 36 π, 12 δ", "spin": 0, "S²": 0.0, "highest_filled_level_eV": -6.57, "dipole_D": -0.79, "starts_tried": 5}, {"distance_Å": 1.0, "screening": 0.00768, "electrons": "34 σ, 36 π, 12 δ", "spin": 0, "S²": 0.0, "highest_filled_level_eV": -7.25, "dipole_D": -0.18, "starts_tried": 5}, {"distance_Å": 1.1, "screening": 0.00524, "electrons": "34 σ, 36 π, 12 δ", "spin": 0, "S²": 0.0, "highest_filled_level_eV": -7.19, "dipole_D": 0.3, "starts_tried": 5}, {"distance_Å": 1.2, "screening": 0.00361, "electrons": "34 σ, 36 π, 12 δ", "spin": 0, "S²": 0.0, "highest_filled_level_eV": -6.91, "dipole_D": 0.7, "starts_tried": 5}, {"distance_Å": 1.3, "screening": 0.00249, "electrons": "34 σ, 36 π, 12 δ", "spin": 0, "S²": 0.0, "highest_filled_level_eV": -6.67, "dipole_D": 1.07, "starts_tried": 5}, {"distance_Å": 1.4, "screening": 0.00172, "electrons": "34 σ, 36 π, 12 δ", "spin": 0, "S²": 0.0, "highest_filled_level_eV": -6.46, "dipole_D": 1.43, "starts_tried": 7}, {"distance_Å": 1.5, "screening": 0.00117, "electrons": "34 σ, 36 π, 12 δ", "spin": 0, "S²": 0.0, "highest_filled_level_eV": -6.26, "dipole_D": 1.77, "starts_tried": 7}, {"distance_Å": 1.6, "screening": 0.000775, "electrons": "34 σ, 36 π, 12 δ", "spin": 0, "S²": 0.0, "highest_filled_level_eV": -6.07, "dipole_D": 2.1, "starts_tried": 7}, {"distance_Å": 1.8, "screening": 0.000285, "electrons": "34 σ, 36 π, 12 δ", "spin": 0, "S²": 0.0, "highest_filled_level_eV": -5.72, "dipole_D": 2.68, "next_configuration_eV": 0.74, "starts_tried": 7}, {"distance_Å": 2.0, "screening": 4.26e-05, "electrons": "35 σ, 35 π, 12 δ", "spin": 2, "S²": 2.01, "highest_filled_level_eV": -5.3, "dipole_D": 1.4, "spin_in_other_methods": {"LDA": 0, "PBE0": 0, "MP2": 0, "CCSD(T)": 0}, "next_configuration_eV": 0.01, "starts_tried": 14}, {"distance_Å": 2.2, "screening": -0.000109, "electrons": "35 σ, 35 π, 12 δ", "spin": 2, "S²": 2.01, "highest_filled_level_eV": -5.11, "dipole_D": 1.86, "next_configuration_eV": 0.58, "starts_tried": 17}, {"distance_Å": 2.4, "screening": -0.000175, "electrons": "35 σ, 35 π, 12 δ", "spin": 2, "S²": 2.02, "highest_filled_level_eV": -4.81, "dipole_D": 2.33, "next_configuration_eV": 0.26, "starts_tried": 16}]}, "convergence_with_the_basis": [{"distance_Å": 0.45, "r²SCAN_eV": {"double_zeta": 3340.0, "triple_zeta": 3307.4, "quadruple_zeta": 3302.0}, "triple_over_quadruple_in_%": 0.2}, {"distance_Å": 0.9, "r²SCAN_eV": {"double_zeta": 294.9, "triple_zeta": 292.4, "quadruple_zeta": 291.6}, "triple_over_quadruple_in_%": 0.3}, {"distance_Å": 1.4, "r²SCAN_eV": {"double_zeta": 28.91, "triple_zeta": 28.62, "quadruple_zeta": 28.48}, "triple_over_quadruple_in_%": 0.5}, {"distance_Å": 1.8, "r²SCAN_eV": {"double_zeta": 3.74, "triple_zeta": 3.683, "quadruple_zeta": 3.637}, "triple_over_quadruple_in_%": 1.3}], "against_VASP": {"about": "How close VASP's PAW files can come. These are other runs than those above: r²SCAN without spin and with Fermi smearing of 0.3 eV, for the pair and its atoms, so that both codes treat spin and occupations alike. The values are free energies. VASP had its PBE-made files, a cubic box of 11 Å and the stated cutoff. Its error is against PySCF with all electrons, and includes those of its frozen cores, its overlapping spheres, its cutoff and its box, and that of PySCF's basis. The box's reached 3.5% in tests with Cs, at 3 eV. VASP's error is given as a percentage only where the all-electron repulsion is over 3 eV. A null is a run that didn't converge or finish, as VASP's may not where its spheres overlap far.", "values": [{"distance_Å": 1.0, "all_electrons_eV": 178.0, "VASP_eV": {"As and In at 400 eV": 87.09, "As_d and In_d at 400 eV": 114.3, "As_sv_GW and In_sv_GW at 900 eV": 174.9}, "error_in_%": {"As and In at 400 eV": -51.1, "As_d and In_d at 400 eV": -35.8, "As_sv_GW and In_sv_GW at 900 eV": -1.7}}, {"distance_Å": 1.1, "all_electrons_eV": 110.2, "VASP_eV": {"As and In at 400 eV": 66.48, "As_d and In_d at 400 eV": 71.19, "As_sv_GW and In_sv_GW at 900 eV": 105.0}, "error_in_%": {"As and In at 400 eV": -39.7, "As_d and In_d at 400 eV": -35.4, "As_sv_GW and In_sv_GW at 900 eV": -4.7}}, {"distance_Å": 1.2, "all_electrons_eV": 69.26, "VASP_eV": {"As and In at 400 eV": 49.75, "As_d and In_d at 400 eV": 47.31, "As_sv_GW and In_sv_GW at 900 eV": 66.4}, "error_in_%": {"As and In at 400 eV": -28.2, "As_d and In_d at 400 eV": -31.7, "As_sv_GW and In_sv_GW at 900 eV": -4.1}}, {"distance_Å": 1.3, "all_electrons_eV": 43.96, "VASP_eV": {"As and In at 400 eV": 36.25, "As_d and In_d at 400 eV": 33.05, "As_sv_GW and In_sv_GW at 900 eV": 42.93}, "error_in_%": {"As and In at 400 eV": -17.5, "As_d and In_d at 400 eV": -24.8, "As_sv_GW and In_sv_GW at 900 eV": -2.3}}, {"distance_Å": 1.4, "all_electrons_eV": 27.89, "VASP_eV": {"As and In at 400 eV": 25.5, "As_d and In_d at 400 eV": 23.36, "As_sv_GW and In_sv_GW at 900 eV": 27.61}, "error_in_%": {"As and In at 400 eV": -8.6, "As_d and In_d at 400 eV": -16.3, "As_sv_GW and In_sv_GW at 900 eV": -1.0}}, {"distance_Å": 1.5, "all_electrons_eV": 17.44, "VASP_eV": {"As and In at 400 eV": 17.13, "As_d and In_d at 400 eV": 16.06, "As_sv_GW and In_sv_GW at 900 eV": 17.37}, "error_in_%": {"As and In at 400 eV": -1.8, "As_d and In_d at 400 eV": -7.9, "As_sv_GW and In_sv_GW at 900 eV": -0.4}}, {"distance_Å": 1.6, "all_electrons_eV": 10.52, "VASP_eV": {"As and In at 400 eV": 10.83, "As_d and In_d at 400 eV": 10.4, "As_sv_GW and In_sv_GW at 900 eV": 10.49}, "error_in_%": {"As and In at 400 eV": 2.9, "As_d and In_d at 400 eV": -1.2, "As_sv_GW and In_sv_GW at 900 eV": -0.3}}, {"distance_Å": 1.8, "all_electrons_eV": 2.806, "VASP_eV": {"As and In at 400 eV": 3.104, "As_d and In_d at 400 eV": 2.975, "As_sv_GW and In_sv_GW at 900 eV": 2.781}}, {"distance_Å": 2.0, "all_electrons_eV": -0.642, "VASP_eV": {"As and In at 400 eV": -0.485, "As_d and In_d at 400 eV": -0.638, "As_sv_GW and In_sv_GW at 900 eV": -0.655}}, {"distance_Å": 2.2, "all_electrons_eV": -2.099, "VASP_eV": {"As and In at 400 eV": -2.014, "As_d and In_d at 400 eV": -2.111, "As_sv_GW and In_sv_GW at 900 eV": -2.106}}]}, "run_times": ["a free atom's levels in PySCF, in r²SCAN and then Hartree–Fock, to choose its frozen core, 2 runs (1 atoms): 3 s each on 16 vCPUs (AMD EPYC, Intel Xeon).", "all-electron runs of a free atom in PySCF: a search of its configurations in r²SCAN, and then LDA, PBE0, ωB97M-V, Hartree–Fock, MP2 and CCSD(T), 2 runs (1 atoms): 27 to 30 s each on 16 vCPUs (AMD EPYC, Intel Xeon).", "all-electron runs of the pair at each distance in PySCF: a search of its configurations in r²SCAN, and then LDA, PBE0, ωB97M-V, Hartree–Fock, MP2 and CCSD(T) (2 atoms): 2,830 s on 32 vCPUs (AMD EPYC).", "a search of the pair's configurations, in all-electron Hartree–Fock in PySCF (2 atoms): 1,177 s on 16 vCPUs (AMD EPYC).", "all-electron r²SCAN single points without spin in PySCF, of the pair and its atoms (2 atoms): 137 s on 16 vCPUs (AMD EPYC)."]}